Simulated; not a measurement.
{"formula": "Nb4MoMn5", "space_group": "P4/mmm", "property": "plasma frequency and Fermi velocity", "method": {"name": "r²SCAN", "program": "The DFT code and BoltzTraP2 26.3.1", "known_error": "In our tests on 28 metals, its plasma frequencies missed the measured ones by 13% in the median and were mostly too high, most of all in the magnets Fe and FeSn, at 1.7 and 2.6 times the measured."}, "notes": ["BoltzTraP2 interpolated the bands from 904 irreducible k-points. The sums over the Fermi surface are at 300 K, without spin–orbit coupling. The plasma frequency is Drude's, unscreened. All electrons are taken to have one mean free path λ, which isn't calculated. Correlations that make electrons heavier are left out.", "These are the figures of the magnetic order that is given, and can change much with that order.", "The remaining notes are on the crystal's structure and ground state.", "r²SCAN can give a metal moments that are too large, or that the real one lacks, and can choose the wrong order."], "structure": {"cell": {"a": 3.048, "c": 15.62}, "sites": [["Nb", "2g", 0, 0, 0.2069], ["Nb", "2g", 0, 0, 0.4021], ["Mo", "1a", 0, 0, 0], ["Mn", "1d", 0.5, 0.5, 0.5], ["Mn", "2h", 0.5, 0.5, 0.097], ["Mn", "2h", 0.5, 0.5, 0.3042]], "relaxed_in": "r²SCAN", "starting_structure": "a calculated one from the Alexandria database"}, "values": {"plasma_frequency_eV": 3.97, "rms_fermi_velocity_1e5_m_per_s": 3.96, "resistivity_times_mean_free_path_1e-16_ohm_m2": 13.8, "lowest_plasma_frequency_eV": 2.95, "highest_plasma_frequency_eV": 4.39, "resistivity_times_mean_free_path_along_best_axis_1e-16_ohm_m2": 11.5, "resistivity_times_mean_free_path_along_worst_axis_1e-16_ohm_m2": 23.3, "spin_polarisation_of_current_percent": -9}, "ground_state": {"method": "r²SCAN", "program": "dft", "energy_above_hull_meV_per_atom": 139, "magnetic_order": "ferrimagnetic"}, "notes_on_the_results": {"notes": ["The plasma frequency is 4.39 eV in the ab plane and 2.95 along c, with a root mean square of 3.97.", "The resistivity times λ is 11.5 × 10⁻¹⁶ Ω m² in the ab plane and 23.3 along c, with a harmonic mean of 13.8.", "The mean plasma frequency is 2.68 eV for the majority spin and 2.93 eV for the minority spin, which add in squares. In these sums the two spins have 0.38 and 0.17 states per eV and atom, with root-mean-square velocities of 3.22 and 5.25 × 10⁵ m/s. With one relaxation time, the current's spin polarisation is 9%, in favour of the minority spin."]}, "run_times": {"this_property": ["r²SCAN single point with band energies, 8 runs (10 atoms, 576 k-points, spin-polarised): from 13 s (bands at 63 k-points) to 39 s (bands at 320 k-points) on 16 vCPUs (AMD EPYC), summing to 3.6 min.", "BoltzTraP2, band interpolation and Boltzmann transport, 4 runs (10 atoms): from 6 s (16 bands, 63 irreducible k-points) to 14 s (19 bands, 904 irreducible k-points) on 4 vCPUs (AMD EPYC), summing to 34 s.", "Together these used 59 vCPU-minutes."]}}